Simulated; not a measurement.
{"formula": "Y4AuTe2S", "space_group": "P2/m", "property": "plasma frequency and Fermi velocity", "method": {"name": "r²SCAN+rVV10", "program": "The DFT code and BoltzTraP2 26.3.1", "known_error": "In our tests on 28 metals, its plasma frequencies missed the measured ones by 13% in the median and were mostly too high, most of all in the magnets Fe and FeSn, at 1.7 and 2.6 times the measured."}, "notes": ["BoltzTraP2 interpolated the bands from 736 irreducible k-points. The sums over the Fermi surface are at 300 K, without spin–orbit coupling. The plasma frequency is Drude's, unscreened. All electrons are taken to have one mean free path λ, which isn't calculated. Correlations that make electrons heavier are left out."], "structure": {"cell": {"a": 7.348, "b": 4.08, "c": 7.397, "beta": 108.26}, "sites": [["Y", "2m", 0.2643, 0, 0.7824], ["Y", "2n", 0.2388, 0.5, 0.221], ["Au", "1a", 0, 0, 0], ["Te", "1f", 0, 0.5, 0.5], ["Te", "1g", 0.5, 0, 0.5], ["S", "1e", 0.5, 0.5, 0]], "relaxed_in": "r²SCAN+rVV10", "starting_structure": "a calculated one from the Alexandria database"}, "values": {"plasma_frequency_eV": 2.56, "rms_fermi_velocity_1e5_m_per_s": 3.49, "resistivity_times_mean_free_path_1e-16_ohm_m2": 28.3, "lowest_plasma_frequency_eV": 1.96, "highest_plasma_frequency_eV": 2.85, "resistivity_times_mean_free_path_along_best_axis_1e-16_ohm_m2": 23.0, "resistivity_times_mean_free_path_along_worst_axis_1e-16_ohm_m2": 47.5}, "ground_state": {"method": "r²SCAN+rVV10", "program": "dft", "energy_above_hull_meV_per_atom": 48, "magnetic_order": "none"}, "notes_on_the_results": {"notes": ["The plasma frequency is 2.85 eV along b, 2.78 at 3° from the normal to the ab plane and 1.96 at 3° from a, with a root mean square of 2.56. On their own k-mesh, these sums have 0.54 states per eV and atom at the Fermi level.", "The resistivity times λ is 23.0 × 10⁻¹⁶ Ω m² along b, 24.2 at 3° from the normal to the ab plane and 47.5 at 3° from a, with a harmonic mean of 28.3."]}, "run_times": {"this_property": ["r²SCAN+rVV10 single point with band energies, 5 runs (8 atoms, 240 k-points): from 11 s (bands at 104 k-points) to 19 s (bands at 736 k-points) on 16 vCPUs (AMD EPYC), summing to 69 s.", "BoltzTraP2, band interpolation and Boltzmann transport, 3 runs (8 atoms, 4 bands): from 2 s (104 irreducible k-points) to 3 s (736 irreducible k-points) on 4 vCPUs (Intel Xeon), summing to 8 s.", "Together these used 19 vCPU-minutes."]}}